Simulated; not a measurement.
{"material": "Mo₂N on GaP(110)", "family": "metallic compounds on III–V and II–VI semiconductors", "design": {"semiconductor": "GaP", "face": "(110)", "contact": "Mo2N"}, "name": "Mo₂N on GaP(110)", "semiconductor": "GaP", "semiconductor_face": "(110)", "contact": "Mo2N", "contact_structure": "relaxed from COD 1541975", "contact_space_group": "I4_1/amd", "spin": "none, so any magnetic order is left out", "terminating_element": null, "segregated_element": null, "method": "Periodic cells of alternating semiconductor and contact, each with two interfaces and its own orientation of the contact, which takes the strain. The learned potential PET-MAD chose each cell's endings and arrangement. Our DFT code then relaxed all but the semiconductor's middle in r²SCAN (PAW, 480 eV). A barrier joins r²SCAN's Fermi level to the bulk's HSE06 band edges through the electrostatic potential in that middle, with spin–orbit coupling in the valence edge. It and the interface energy are means of the cell's two interfaces. The interface energy is against the bulk semiconductor and the strained contact, whose strain energy is the learned potential's, at the chemical potentials given, which are in the middle of any range that is left free, and against the pure element for any added atoms. That with no reservoir has each cell at the potentials that favour it least, of those that the two crystals allow. A relaxation has settled once its forces are under 0.12 eV/Å and the next step promises under 0.03 eV, or once they are under 0.35 eV/Å and two steps have gained under 0.03 eV.", "check_against_measurements": {"summary": "This method failed its comparison with measurements on such contacts. Against 47 published barriers of cleanly laid contacts on III–V crystals, nearly all pure metals and two on an antimony-covered face, it was 0.30 eV off (root mean square), and 0.19 eV too low on average. The difference between two contacts on one crystal was 0.22 eV off, which is worse than the 0.17 eV of predicting none, though the difference between two semiconductors under one metal did beat that. These compounds, the ordered alloys and interface energies are unchecked. So these values are this method's, and aren't known to be a real contact's.", "properties": {}}, "notes": ["every interface is clean and at 0 K; the search lets the outer 3 to 4 Å of each crystal mix, which for a reactive metal can take up most or all of the contact, as that may be only 11 Å thick", "the search is short and can miss the lowest arrangement, and the barriers have no image lowering or band bending", "the k-mesh is shifted to leave out the zone's centre, so states at a band's very edge aren't sampled; a negative barrier means that the Fermi level lies in the band, and its size is rough", "VASP supplied the band edges' small steps from the k-mesh to the true extrema, and the spin–orbit shift"], "caution": "Some of these results are doubtful; see the notes after them.", "electron_barrier_eV": 1.15, "hole_barrier_eV": 1.09, "hse06_band_gap_eV": 2.23, "interface_energy_J_per_m2": 1.44, "interface_energy_with_no_reservoir_J_per_m2": 1.54, "values_are": "means over the cells", "cells_without_a_result": 0, "barrier_standard_error_eV": 0.11, "barrier_standard_error_is": "from these cells' scatter", "chemical_potentials_against_the_elements_eV": {"Ga": -0.53, "P": -0.53, "Mo": -0.24, "N": -0.48}, "cells": [{"contact_face": "(001)", "contact_strains_percent": [1.2, -4.5], "area_angstrom2": 105.0, "formula": "Ga70Mo96N47P70", "electron_barrier_eV": 1.26, "hole_barrier_eV": 0.98, "interface_energy_J_per_m2": 1.39, "k_mesh": [4, 2, 1], "largest_force_eV_per_angstrom": 0.074, "relaxation_settled": true, "thickest_mixed_layer_angstrom": 0.0, "contact_atoms": 143, "contact_atoms_over_3.6_angstrom_from_the_semiconductors": 101, "structure_from_the_learned_potential": {"lattice_angstrom": [[-7.707, 5.45, 0.0], [-3.854, -10.9, 0.0], [3.816, 0.328, 43.726]], "species": ["Mo", "Mo", "N", "N", "N", "N", "N", "Mo", "Mo", "N", "Mo", "Mo", "Mo", "Mo", "Mo", "Mo", "Mo", "Mo", "Mo", "N", "Mo", "Mo", "N", "Mo", "Mo", "Mo", "Mo", "Mo", "Mo", "N", "Mo", "Mo", "N", "N", "Mo", "P", "P", "P", "Ga", "Ga", "P", "Ga", "Ga", "P", "Ga", "Ga", "P", "Ga", "P", "Ga", "P", "Ga", "P", "Ga", "P", "P", "P", "P", "Ga", "Ga", "P", "P", "Ga", "Ga", "Ga", "Ga", "Ga", "Ga", "Ga", "Ga", "P", "P", "P", "P", "P", "Ga", "P", "Ga", "P", "Ga", "P", "Ga", "P", "Ga", "P", "Ga", "P", "Ga", "P", "Ga", "P", "Ga", "P", "Ga", "P", "Ga", "P", "Ga", "P", "Ga", "P", "Ga", "P", "Ga", "P", "Ga", "P", "Ga", "P", "Ga", "P", "Ga", "P", "Ga", "P", "Ga", "P", "Ga", "P", "Ga", "P", "Ga", "P", "Ga", "P", "Ga", "P", "Ga", "P", "Ga", "P", "Ga", "P", "Ga", "P", "Ga", "P", "Ga", "P", "Ga", "P", "Ga", "P", "Ga", "P", "P", "P", "P", "P", "Ga", "P", "Ga", "Ga", "Ga", "Ga", "Ga", "Ga", "P", "Ga", "Ga", "P", "P", "P", "P", "Ga", "Ga", "P", "Ga", "P", "P", "Ga", "Ga", "Ga", "P", "P", "N", "N", "N", "N", "N", "Mo", "Mo", "N", "Mo", "Mo", "Mo", "Mo", "Mo", "Mo", "Mo", "Mo", "Mo", "Mo", "Mo", "Mo", "Mo", "Mo", "Mo", "Mo", "Mo", "Mo", "Mo", "Mo", "Mo", "Mo", "N", "N", "N", "N", "N", "N", "N", "N", "N", "N", "N", "N", "Mo", "Mo", "Mo", "Mo", "Mo", "Mo", "Mo", "Mo", "Mo", "Mo", "Mo", "Mo", "Mo", "Mo", "Mo", "Mo", "Mo", "Mo", "Mo", "Mo", "Mo", "Mo", "Mo", "Mo", "N", "N", "N", "N", "N", "N", "N", "N", "N", "N", "N", "N", "Mo", "Mo", "Mo", "Mo", "Mo", "Mo", "Mo", "Mo", "Mo", "Mo", "Mo", "Mo", "Mo", "Mo", "Mo", "Mo", "Mo", "Mo", "Mo", "Mo", "Mo", "Mo", "Mo", "Mo", "N", "N", "N", "N", "N", "N"], "cartesian_positions_angstrom": [[-4.341, -10.268, -17.631], [-4.282, -1.172, -17.553], [-5.286, -8.437, -17.75], [-7.224, -4.85, -17.724], [-9.112, -1.191, -17.721], [-3.337, -3.012, -17.703], [-5.275, 0.644, -17.652], [-8.105, -2.998, -17.547], [-6.281, 2.431, -17.473], [-7.2, 4.256, -17.622], [-6.182, -6.62, -17.52], [-2.374, -4.824, -17.518], [-5.259, -3.941, -17.51], [-3.335, -7.572, -17.431], [-7.2, -0.242, -17.432], [-1.412, -2.112, -17.404], [-3.387, 1.567, -17.374], [-9.088, -5.857, -17.343], [-10.047, -3.924, -15.686], [-4.23, -10.326, -15.616], [-6.184, -2.162, -15.643], [-9.114, -1.194, -15.658], [-4.334, -1.162, -15.509], [-2.384, -0.261, -15.604], [-3.401, -3.024, -15.627], [-5.235, -8.488, -15.623], [-7.037, -4.786, -15.61], [-4.35, -5.644, -15.582], [-8.186, -7.515, -15.568], [-8.14, -3.026, -15.464], [-5.376, 0.636, -15.503], [-7.335, 4.111, -15.469], [-2.4, -4.836, -15.445], [-6.248, -6.703, -15.431], [-8.182, 1.525, -15.432], [-1.598, -2.237, -14.075], [-6.101, 2.492, -14.066], [-5.344, -3.834, -13.99], [-3.325, -7.432, -13.981], [-7.276, -0.43, -13.858], [-2.004, 1.435, -13.393], [-8.077, -5.632, -13.417], [-4.057, 0.239, -13.3], [-9.915, -4.197, -13.199], [-0.233, -0.09, -13.041], [-5.715, -2.847, -11.763], [-7.619, -1.427, -11.676], [-1.931, -2.529, -11.63], [-3.822, -6.86, -11.629], [-5.853, 2.791, -11.615], [-3.929, -1.315, -11.544], [-5.764, -8.147, -11.432], [-7.718, -6.826, -11.466], [-9.6, -2.707, -11.401], [-7.721, 4.096, -11.163], [-1.922, -4.105, -9.813], [-5.765, -4.102, -9.732], [-5.782, 1.363, -9.71], [-7.679, -0.028, -9.742], [-3.839, -5.444, -9.709], [-1.952, 1.362, -9.547], [-9.583, -4.068, -9.505], [-3.877, -0.008, -9.586], [-7.692, -5.445, -9.568], [-7.687, 5.549, -9.39], [-1.916, -2.767, -7.788], [-5.783, -2.737, -7.769], [-5.78, 2.72, -7.734], [-5.779, -8.15, -7.661], [-9.612, -2.67, -7.644], [-7.687, -1.329, -7.749], [-3.849, -6.789, -7.738], [-3.845, -1.398, -7.708], [-7.709, -6.814, -7.669], [-7.709, 4.066, -7.605], [-3.845, -0.014, -5.781], [-5.785, -4.077, -5.809], [-7.71, -5.436, -5.76], [-5.765, 1.358, -5.8], [0.001, 0.013, -5.73], [-1.923, -4.09, -5.815], [-3.856, -5.443, -5.79], [-5.779, -9.539, -5.765], [-7.693, 0.005, -5.79], [-9.634, -4.076, -5.76], [-5.781, -8.175, -3.854], [-3.854, -1.362, -3.854], [-5.781, -2.725, -3.854], [-7.708, -6.812, -3.854], [-9.634, -2.725, -3.854], [-7.708, 4.088, -3.854], [-1.927, -2.725, -3.854], [-3.854, -6.812, -3.854], [-5.781, 2.725, -3.854], [-7.708, -1.362, -3.854], [-3.854, -5.45, -1.927], [-5.781, -9.538, -1.927], [-3.854, 0.0, -1.927], [-5.781, -4.088, -1.927], [-7.708, 0.0, -1.927], [-9.634, -4.088, -1.927], [-3.854, -10.9, -1.927], [-1.927, -4.088, -1.927], [-7.708, -5.45, -1.927], [-5.781, 1.362, -1.927], [-1.927, -2.725, 0.0], [-3.854, -6.812, 0.0], [-5.781, -8.175, 0.0], [-3.854, -1.362, 0.0], [-5.781, 2.725, 0.0], [-7.708, -1.362, 0.0], [-9.634, -2.725, 0.0], [-7.708, 4.088, 0.0], [-5.781, -2.725, 0.0], [-7.708, -6.812, 0.0], [-3.854, -10.9, 1.927], [-1.927, -4.088, 1.927], [-3.854, -5.45, 1.927], [-5.781, -9.538, 1.927], [-7.708, -5.45, 1.927], [-5.781, 1.362, 1.927], [-7.708, 0.0, 1.927], [-9.634, -4.088, 1.927], [-3.854, 0.0, 1.927], [-5.781, -4.088, 1.927], [-9.634, -2.725, 3.854], [-7.708, 4.088, 3.854], [-1.927, -2.725, 3.854], [-3.854, -6.812, 3.854], [-5.781, -2.725, 3.854], [-7.708, -6.812, 3.854], [-5.781, 2.725, 3.854], [-7.708, -1.362, 3.854], [-5.781, -8.175, 3.854], [-3.854, -1.362, 3.854], [-7.709, -0.007, 5.771], [-9.626, -4.076, 5.789], [-3.852, -10.853, 5.727], [-1.952, -4.136, 5.708], [-3.853, 0.018, 5.759], [-5.78, -4.129, 5.775], [-7.717, -5.478, 5.826], [-5.781, 1.357, 5.77], [-3.862, -5.514, 5.848], [-5.783, -9.504, 5.822], [-7.706, 4.059, 7.56], [-7.722, -1.373, 7.696], [-3.894, -1.359, 7.666], [-3.839, -6.835, 7.89], [-1.942, -2.674, 7.507], [-7.709, -6.824, 7.818], [-5.81, -2.738, 7.657], [-5.786, 2.723, 7.682], [-5.778, -8.16, 7.799], [-9.62, -2.774, 7.764], [-3.811, -5.261, 9.735], [-7.764, 5.394, 9.442], [-1.906, -4.042, 9.36], [-3.904, 0.078, 9.537], [-7.733, 0.023, 9.603], [-5.815, -4.105, 9.594], [-9.65, -4.258, 9.622], [-5.833, 1.415, 9.639], [-1.926, 1.312, 9.694], [-7.667, -5.564, 9.863], [-2.214, -2.659, 11.173], [-7.967, -1.54, 11.364], [-5.909, -2.568, 11.33], [-8.047, 4.118, 11.388], [-4.011, -1.144, 11.56], [-9.721, -3.068, 11.636], [-6.327, 2.574, 11.651], [-1.406, 1.118, 12.084], [-7.285, -6.33, 12.168], [-3.451, -4.72, 12.261], [-6.315, -3.506, 13.45], [-4.342, 1.807, 13.608], [-10.089, -5.429, 13.617], [-8.18, 0.137, 13.668], [-4.38, -7.211, 13.683], [-8.146, -4.559, 13.733], [-4.314, -2.701, 13.709], [-2.349, -1.778, 13.739], [-5.4, -5.387, 13.76], [-2.439, -6.316, 13.771], [-5.147, 3.704, 13.788], [-3.386, -0.007, 13.788], [-7.396, -1.714, 13.802], [-6.303, -8.066, 13.798], [-3.346, -9.027, 13.809], [-0.451, -0.86, 13.84], [-1.656, -3.671, 13.821], [-6.318, 1.063, 13.871], [-7.217, 2.733, 15.588], [-6.212, -3.543, 15.59], [-1.442, 0.919, 15.596], [-5.339, -0.866, 15.6], [-9.132, -2.69, 15.649], [-3.394, -4.516, 15.636], [-7.244, -6.286, 15.655], [-10.075, -5.378, 15.709], [-4.303, 1.88, 15.708], [-4.3, -7.217, 15.731], [-8.218, 0.027, 15.758], [-2.436, -1.77, 15.766], [-5.319, -5.393, 15.848], [-5.323, 3.673, 15.902], [-3.38, -9.046, 15.921], [-3.392, 0.055, 15.916], [-1.44, -3.585, 15.922], [-7.223, -1.792, 15.966], [-5.309, -0.862, 17.739], [-3.387, -4.493, 17.745], [-9.157, -2.682, 17.767], [-7.233, -6.304, 17.754], [-1.455, 0.96, 17.724], [-7.236, 2.776, 17.747], [-4.344, -2.67, 17.947], [-2.428, -6.319, 17.933], [-8.23, -4.506, 17.962], [-6.275, -8.126, 17.941], [-0.511, -0.864, 17.948], [-6.288, 0.945, 17.942], [-7.223, -1.785, 18.04], [-5.304, -5.409, 17.989], [-3.376, -9.045, 18.016], [-5.308, 3.678, 18.008], [-3.38, 0.044, 18.013], [-1.452, -3.587, 18.011], [-6.264, -3.605, 19.775], [-4.351, -7.21, 19.752], [-10.118, -5.414, 19.778], [-4.346, 1.866, 19.764], [-2.417, -1.774, 19.768], [-8.193, 0.038, 19.762], [-9.154, -2.678, 19.865], [-7.231, -6.312, 19.849], [-1.452, 0.957, 19.841], [-7.231, 2.777, 19.845], [-5.303, -0.858, 19.85], [-3.376, -4.49, 19.844], [-2.425, -6.314, 20.042], [-8.2, -4.501, 20.074], [-6.274, -8.131, 20.048], [-0.496, -0.861, 20.057], [-6.274, 0.956, 20.05], [-4.35, -2.68, 20.057], [-8.195, 0.046, 21.864], [-6.27, -3.592, 21.891], [-4.348, -7.222, 21.867], [-10.125, -5.402, 21.895], [-4.342, 1.869, 21.875], [-2.418, -1.764, 21.877], [-7.233, -1.77, 22.072], [-5.316, -5.409, 22.099], [-3.39, -9.038, 22.091], [-5.3, 3.687, 22.098], [-3.378, 0.054, 22.081], [-1.459, -3.587, 22.061], [-2.423, -6.311, 22.148], [-8.188, -4.515, 22.18], [-6.265, -8.137, 22.157], [-0.488, -0.863, 22.172], [-6.261, 0.95, 22.158], [-4.339, -2.685, 22.165], [-9.162, -2.682, 23.9], [-7.226, -6.318, 23.963], [-1.45, 0.957, 23.939], [-7.229, 2.773, 23.915], [-5.302, -0.863, 23.907], [-3.385, -4.501, 23.905], [-4.351, -7.224, 23.975], [-10.122, -5.399, 24.008], [-4.341, 1.866, 23.991], [-2.418, -1.758, 23.987], [-8.192, 0.045, 23.969], [-6.288, -3.605, 23.995], [-5.307, -5.411, 24.212], [-3.39, -9.032, 24.206], [-5.31, 3.673, 24.207], [-3.384, 0.053, 24.183], [-1.456, -3.587, 24.137], [-7.233, -1.773, 24.18]]}, "structure_relaxed_in_r2scan": {"lattice_angstrom": [[-7.707, 5.45, 0.0], [-3.854, -10.9, 0.0], [3.787, 0.364, 43.774]], "species": ["Mo", "Mo", "N", "N", "N", "N", "N", "Mo", "Mo", "N", "Mo", "Mo", "Mo", "Mo", "Mo", "Mo", "Mo", "Mo", "Mo", "N", "Mo", "Mo", "N", "Mo", "Mo", "Mo", "Mo", "Mo", "Mo", "N", "Mo", "Mo", "N", "N", "Mo", "P", "P", "P", "Ga", "Ga", "P", "Ga", "Ga", "P", "Ga", "Ga", "P", "Ga", "P", "Ga", "P", "Ga", "P", "Ga", "P", "P", "P", "P", "Ga", "Ga", "P", "P", "Ga", "Ga", "Ga", "Ga", "Ga", "Ga", "Ga", "Ga", "P", "P", "P", "P", "P", "Ga", "P", "Ga", "P", "Ga", "P", "Ga", "P", "Ga", "P", "Ga", "P", "Ga", "P", "Ga", "P", "Ga", "P", "Ga", "P", "Ga", "P", "Ga", "P", "Ga", "P", "Ga", "P", "Ga", "P", "Ga", "P", "Ga", "P", "Ga", "P", "Ga", "P", "Ga", "P", "Ga", "P", "Ga", "P", "Ga", "P", "Ga", "P", "Ga", "P", "Ga", "P", "Ga", "P", "Ga", "P", "Ga", "P", "Ga", "P", "Ga", "P", "Ga", "P", "Ga", "P", "Ga", "P", "Ga", "P", "P", "P", "P", "P", "Ga", "P", "Ga", "Ga", "Ga", "Ga", "Ga", "Ga", "P", "Ga", "Ga", "P", "P", "P", "P", "Ga", "Ga", "P", "Ga", "P", "P", "Ga", "Ga", "Ga", "P", "P", "N", "N", "N", "N", "N", "Mo", "Mo", "N", "Mo", "Mo", "Mo", "Mo", "Mo", "Mo", "Mo", "Mo", "Mo", "Mo", "Mo", "Mo", "Mo", "Mo", "Mo", "Mo", "Mo", "Mo", "Mo", "Mo", "Mo", "Mo", "N", "N", "N", "N", "N", "N", "N", "N", "N", "N", "N", "N", "Mo", "Mo", "Mo", "Mo", "Mo", "Mo", "Mo", "Mo", "Mo", "Mo", "Mo", "Mo", "Mo", "Mo", "Mo", "Mo", "Mo", "Mo", "Mo", "Mo", "Mo", "Mo", "Mo", "Mo", "N", "N", "N", "N", "N", "N", "N", "N", "N", "N", "N", "N", "Mo", "Mo", "Mo", "Mo", "Mo", "Mo", "Mo", "Mo", "Mo", "Mo", "Mo", "Mo", "Mo", "Mo", "Mo", "Mo", "Mo", "Mo", "Mo", "Mo", "Mo", "Mo", "Mo", "Mo", "N", "N", "N", "N", "N", "N"], "cartesian_positions_angstrom": [[-4.414, -10.329, -17.716], [-4.417, -1.209, -17.739], [-5.344, -8.494, -17.771], [-7.307, -4.893, -17.803], [-9.192, -1.211, -17.81], [-3.418, -3.024, -17.777], [-5.368, 0.654, -17.7], [-8.214, -3.041, -17.69], [-6.397, 2.403, -17.418], [-7.27, 4.208, -17.688], [-6.242, -6.661, -17.62], [-2.503, -4.862, -17.621], [-5.345, -3.957, -17.575], [-3.415, -7.571, -17.486], [-7.258, -0.298, -17.473], [-1.493, -2.135, -17.436], [-3.457, 1.529, -17.388], [-9.179, -5.846, -17.365], [-10.129, -3.934, -15.73], [-4.326, -10.312, -15.704], [-6.303, -2.17, -15.763], [-9.178, -1.179, -15.729], [-4.406, -1.207, -15.715], [-2.475, -0.294, -15.683], [-3.462, -3.07, -15.702], [-5.291, -8.463, -15.649], [-7.085, -4.806, -15.686], [-4.41, -5.71, -15.703], [-8.269, -7.49, -15.66], [-8.232, -3.059, -15.627], [-5.416, 0.59, -15.533], [-7.451, 4.13, -15.454], [-2.483, -4.877, -15.552], [-6.305, -6.701, -15.538], [-8.263, 1.535, -15.574], [-1.675, -2.31, -14.088], [-6.099, 2.503, -14.111], [-5.466, -3.812, -14.005], [-3.366, -7.403, -13.964], [-7.355, -0.457, -13.875], [-2.003, 1.378, -13.412], [-8.109, -5.78, -13.47], [-4.082, 0.144, -13.343], [-9.824, -4.192, -13.242], [-0.15, -0.102, -13.094], [-5.765, -2.859, -11.753], [-7.641, -1.39, -11.678], [-1.944, -2.517, -11.656], [-3.839, -6.888, -11.632], [-5.847, 2.787, -11.648], [-3.962, -1.326, -11.52], [-5.775, -8.197, -11.445], [-7.703, -6.844, -11.455], [-9.594, -2.717, -11.412], [-7.717, 4.106, -11.192], [-1.934, -4.091, -9.818], [-5.774, -4.106, -9.713], [-5.802, 1.376, -9.712], [-7.695, -0.014, -9.742], [-3.847, -5.447, -9.722], [-1.968, 1.346, -9.546], [-9.59, -4.077, -9.518], [-3.907, -0.002, -9.584], [-7.695, -5.45, -9.575], [-7.696, 5.543, -9.415], [-1.932, -2.757, -7.798], [-5.793, -2.733, -7.763], [-5.791, 2.727, -7.743], [-5.786, -8.151, -7.669], [-9.618, -2.673, -7.66], [-7.697, -1.325, -7.751], [-3.855, -6.792, -7.747], [-3.862, -1.39, -7.703], [-7.715, -6.813, -7.671], [-7.72, 4.069, -7.62], [-3.854, -0.012, -5.783], [-5.787, -4.077, -5.804], [-7.712, -5.438, -5.765], [-5.774, 1.364, -5.802], [-0.004, 0.008, -5.741], [-1.928, -4.084, -5.82], [-3.858, -5.445, -5.799], [-5.783, -9.54, -5.766], [-7.701, 0.004, -5.795], [-9.639, -4.077, -5.767], [-5.781, -8.175, -3.854], [-3.854, -1.362, -3.854], [-5.781, -2.725, -3.854], [-7.708, -6.812, -3.854], [-9.634, -2.725, -3.854], [-7.708, 4.088, -3.854], [-1.927, -2.725, -3.854], [-3.854, -6.812, -3.854], [-5.781, 2.725, -3.854], [-7.708, -1.362, -3.854], [-3.854, -5.45, -1.927], [-5.781, -9.538, -1.927], [-3.854, 0.0, -1.927], [-5.781, -4.088, -1.927], [-7.708, 0.0, -1.927], [-9.634, -4.088, -1.927], [-3.854, -10.9, -1.927], [-1.927, -4.088, -1.927], [-7.708, -5.45, -1.927], [-5.781, 1.362, -1.927], [-1.927, -2.725, 0.0], [-3.854, -6.812, 0.0], [-5.781, -8.175, 0.0], [-3.854, -1.362, 0.0], [-5.781, 2.725, 0.0], [-7.708, -1.362, 0.0], [-9.634, -2.725, 0.0], [-7.708, 4.088, 0.0], [-5.781, -2.725, 0.0], [-7.708, -6.812, 0.0], [-3.854, -10.9, 1.927], [-1.927, -4.088, 1.927], [-3.854, -5.45, 1.927], [-5.781, -9.538, 1.927], [-7.708, -5.45, 1.927], [-5.781, 1.362, 1.927], [-7.708, 0.0, 1.927], [-9.634, -4.088, 1.927], [-3.854, 0.0, 1.927], [-5.781, -4.088, 1.927], [-9.634, -2.725, 3.854], [-7.708, 4.088, 3.854], [-1.927, -2.725, 3.854], [-3.854, -6.812, 3.854], [-5.781, -2.725, 3.854], [-7.708, -6.812, 3.854], [-5.781, 2.725, 3.854], [-7.708, -1.362, 3.854], [-5.781, -8.175, 3.854], [-3.854, -1.362, 3.854], [-7.71, -0.002, 5.77], [-9.62, -4.066, 5.796], [-3.844, -10.853, 5.739], [-1.948, -4.123, 5.722], [-3.848, 0.023, 5.763], [-5.78, -4.123, 5.756], [-7.715, -5.469, 5.82], [-5.782, 1.358, 5.764], [-3.86, -5.506, 5.853], [-5.778, -9.501, 5.826], [-7.696, 4.082, 7.593], [-7.711, -1.374, 7.686], [-3.886, -1.364, 7.663], [-3.826, -6.832, 7.884], [-1.924, -2.667, 7.541], [-7.709, -6.814, 7.795], [-5.802, -2.742, 7.635], [-5.777, 2.739, 7.67], [-5.776, -8.153, 7.814], [-9.615, -2.769, 7.782], [-3.776, -5.275, 9.746], [-7.738, 5.43, 9.487], [-1.871, -4.034, 9.397], [-3.882, 0.049, 9.545], [-7.692, 0.038, 9.575], [-5.806, -4.161, 9.528], [-9.642, -4.174, 9.687], [-5.791, 1.418, 9.607], [-1.926, 1.324, 9.732], [-7.711, -5.568, 9.857], [-2.081, -2.721, 11.28], [-7.82, -1.492, 11.372], [-5.826, -2.522, 11.118], [-7.927, 4.124, 11.415], [-3.936, -1.208, 11.565], [-9.574, -3.035, 11.784], [-6.324, 2.458, 11.66], [-1.518, 1.15, 12.125], [-7.404, -6.332, 12.166], [-3.554, -4.835, 12.239], [-6.41, -3.474, 13.572], [-4.459, 1.811, 13.744], [-10.197, -5.448, 13.7], [-8.329, 0.097, 13.72], [-4.486, -7.217, 13.886], [-8.269, -4.552, 13.832], [-4.428, -2.69, 13.841], [-2.458, -1.789, 13.842], [-5.512, -5.35, 13.825], [-2.626, -6.293, 13.965], [-5.211, 3.717, 13.846], [-3.465, 0.028, 13.821], [-7.466, -1.685, 13.853], [-6.378, -8.07, 13.905], [-3.444, -9.049, 13.868], [-0.565, -0.855, 13.869], [-1.784, -3.714, 13.83], [-6.447, 1.094, 13.954], [-7.313, 2.734, 15.643], [-6.364, -3.58, 15.676], [-1.569, 0.932, 15.642], [-5.466, -0.867, 15.616], [-9.22, -2.686, 15.658], [-3.518, -4.485, 15.694], [-7.358, -6.298, 15.728], [-10.215, -5.379, 15.769], [-4.426, 1.858, 15.812], [-4.454, -7.25, 15.921], [-8.327, 0.051, 15.823], [-2.566, -1.784, 15.867], [-5.424, -5.392, 15.918], [-5.435, 3.678, 15.982], [-3.486, -9.053, 15.979], [-3.504, 0.043, 15.96], [-1.541, -3.575, 15.991], [-7.338, -1.786, 16.024], [-5.425, -0.864, 17.778], [-3.488, -4.484, 17.826], [-9.268, -2.677, 17.799], [-7.352, -6.298, 17.836], [-1.569, 0.948, 17.782], [-7.345, 2.783, 17.818], [-4.435, -2.66, 17.957], [-2.542, -6.326, 17.914], [-8.332, -4.488, 17.951], [-6.372, -8.125, 17.923], [-0.634, -0.874, 17.965], [-6.385, 0.962, 17.9], [-7.338, -1.772, 18.1], [-5.408, -5.421, 18.065], [-3.505, -9.024, 18.091], [-5.427, 3.685, 18.083], [-3.503, 0.048, 18.076], [-1.565, -3.565, 18.085], [-6.394, -3.582, 19.802], [-4.462, -7.212, 19.773], [-10.233, -5.4, 19.799], [-4.466, 1.869, 19.775], [-2.532, -1.77, 19.818], [-8.301, 0.05, 19.794], [-9.264, -2.674, 19.934], [-7.355, -6.32, 19.954], [-1.57, 0.959, 19.923], [-7.359, 2.784, 19.939], [-5.416, -0.869, 19.924], [-3.47, -4.48, 19.947], [-2.537, -6.315, 20.042], [-8.309, -4.495, 20.089], [-6.383, -8.128, 20.053], [-0.604, -0.849, 20.094], [-6.381, 0.96, 20.033], [-4.46, -2.68, 20.091], [-8.311, 0.047, 21.91], [-6.381, -3.592, 21.922], [-4.461, -7.227, 21.896], [-10.236, -5.399, 21.925], [-4.456, 1.873, 21.89], [-2.53, -1.759, 21.944], [-7.348, -1.766, 22.024], [-5.436, -5.409, 22.081], [-3.494, -9.047, 22.078], [-5.41, 3.692, 22.052], [-3.481, 0.064, 22.047], [-1.577, -3.593, 21.978], [-2.551, -6.312, 22.166], [-8.306, -4.503, 22.206], [-6.374, -8.131, 22.18], [-0.607, -0.85, 22.215], [-6.375, 0.959, 22.157], [-4.46, -2.672, 22.199], [-9.26, -2.684, 23.9], [-7.356, -6.305, 23.941], [-1.548, 0.964, 23.933], [-7.357, 2.779, 23.885], [-5.414, -0.859, 23.871], [-3.512, -4.489, 23.882], [-4.439, -7.2, 24.035], [-10.234, -5.395, 24.059], [-4.44, 1.868, 24.021], [-2.519, -1.746, 24.067], [-8.309, 0.04, 24.051], [-6.409, -3.618, 24.049], [-5.429, -5.424, 24.219], [-3.492, -9.014, 24.219], [-5.421, 3.67, 24.184], [-3.484, 0.075, 24.175], [-1.581, -3.594, 24.085], [-7.33, -1.769, 24.156]]}}, {"contact_face": "(100)", "contact_strains_percent": [5.0, -1.1], "area_angstrom2": 105.0, "formula": "Ga72Mo84N43P75", "electron_barrier_eV": 1.04, "hole_barrier_eV": 1.2, "interface_energy_J_per_m2": 1.49, "k_mesh": [4, 2, 1], "largest_force_eV_per_angstrom": 0.16, "relaxation_settled": true, "thickest_mixed_layer_angstrom": 0.0, "contact_atoms": 127, "contact_atoms_over_3.6_angstrom_from_the_semiconductors": 84, "structure_from_the_learned_potential": {"lattice_angstrom": [[-7.707, 5.45, 0.0], [-3.854, -10.9, 0.0], [-3.938, -0.691, 43.497]], "species": ["Mo", "Mo", "Mo", "N", "N", "Mo", "N", "Mo", "Mo", "N", "N", "Mo", "Mo", "N", "Mo", "Mo", "Mo", "Mo", "Mo", "Mo", "Mo", "Mo", "Mo", "Mo", "Mo", "Mo", "Mo", "Mo", "Mo", "Mo", "N", "N", "N", "N", "N", "N", "P", "P", "P", "P", "Ga", "Ga", "Ga", "P", "Ga", "Ga", "P", "P", "P", "Ga", "P", "Ga", "Ga", "P", "P", "P", "P", "Ga", "Ga", "Ga", "P", "P", "Ga", "Ga", "Ga", "Ga", "Ga", "Ga", "Ga", "P", "P", "P", "P", "P", "Ga", "P", "Ga", "P", "Ga", "P", "Ga", "P", "Ga", "P", "Ga", "P", "Ga", "P", "Ga", "P", "Ga", "P", "Ga", "P", "Ga", "P", "Ga", "P", "Ga", "P", "Ga", "P", "Ga", "P", "Ga", "P", "Ga", "P", "Ga", "P", "Ga", "P", "Ga", "P", "Ga", "P", "Ga", "P", "Ga", "P", "Ga", "P", "Ga", "P", "Ga", "P", "Ga", "P", "Ga", "P", "Ga", "P", "Ga", "P", "Ga", "P", "Ga", "P", "Ga", "P", "Ga", "P", "Ga", "P", "P", "P", "P", "P", "P", "Ga", "Ga", "Ga", "Ga", "Ga", "Ga", "Ga", "P", "Ga", "Ga", "P", "P", "Ga", "P", "P", "Ga", "P", "Ga", "P", "P", "Ga", "P", "Ga", "Ga", "P", "Ga", "Ga", "Ga", "P", "P", "Ga", "P", "P", "P", "N", "N", "N", "N", "Mo", "Mo", "N", "Mo", "Mo", "Mo", "Mo", "Mo", "Mo", "Mo", "Mo", "N", "Mo", "Mo", "N", "Mo", "Mo", "Mo", "Mo", "Mo", "Mo", "Mo", "N", "Mo", "Mo", "N", "Mo", "N", "N", "Mo", "N", "N", "Mo", "Mo", "Mo", "Mo", "N", "N", "N", "Mo", "Mo", "Mo", "Mo", "Mo", "Mo", "N", "N", "N", "Mo", "Mo", "Mo", "Mo", "Mo", "Mo", "N", "N", "N", "Mo", "Mo", "Mo", "Mo", "Mo", "Mo", "N", "N", "N", "Mo", "Mo", "Mo", "Mo", "Mo", "Mo", "N", "N", "N", "Mo", "Mo", "Mo", "Mo", "Mo", "Mo", "N", "N", "N", "Mo", "Mo", "Mo"], "cartesian_positions_angstrom": [[-6.401, -3.928, -17.446], [-1.74, 0.803, -17.412], [-2.531, -2.038, -17.392], [-3.645, -0.193, -17.414], [-3.561, -9.384, -17.424], [-9.46, -2.778, -17.399], [-0.631, -1.055, -17.402], [-10.193, -5.813, -17.394], [-5.628, -0.915, -17.394], [-4.568, -2.774, -17.409], [-7.447, -2.077, -17.392], [-7.37, -6.517, -17.425], [-8.441, -0.197, -17.419], [-8.407, -4.645, -17.367], [-3.538, -4.661, -17.398], [-4.576, -7.469, -17.4], [-4.649, 1.697, -17.406], [-7.345, 2.464, -17.398], [-1.643, -3.81, -15.472], [-5.558, 3.503, -15.429], [-4.419, -3.016, -15.412], [-3.726, -9.188, -15.403], [-6.44, -8.426, -15.445], [-2.582, -6.66, -15.422], [-5.542, -5.544, -15.432], [-7.57, -2.036, -15.37], [-0.8, -1.061, -15.339], [-6.462, 0.674, -15.396], [-8.282, -4.747, -15.316], [-3.401, -0.18, -15.314], [-4.558, 1.628, -15.322], [-7.444, 2.563, -15.304], [-7.417, -6.602, -15.306], [-4.599, -7.372, -15.27], [-3.513, -4.828, -15.262], [-8.439, -0.21, -15.264], [-2.592, -2.144, -14.02], [-9.51, -3.103, -13.979], [-6.277, -3.604, -13.89], [-1.666, 0.922, -13.795], [-10.402, -5.648, -13.676], [-4.604, -0.292, -13.128], [-5.901, -6.007, -12.935], [-6.723, 0.661, -12.83], [-9.61, -2.421, -11.738], [-1.928, -2.369, -11.667], [-7.537, 4.252, -11.635], [-7.628, -7.078, -11.652], [-4.026, -6.825, -11.61], [-5.929, -2.764, -11.546], [-7.573, -1.034, -11.59], [-5.719, -8.538, -11.528], [-5.925, 2.552, -11.497], [-4.007, -1.414, -11.219], [-1.93, -4.014, -9.83], [-9.543, -4.005, -9.82], [-5.856, -4.156, -9.668], [-7.725, -5.589, -9.729], [-3.874, -5.446, -9.699], [-7.584, 5.475, -9.622], [-1.904, 1.21, -9.542], [-5.771, 1.429, -9.459], [-7.702, 0.104, -9.537], [-3.927, 0.006, -9.4], [-1.913, -2.728, -7.79], [-9.615, -2.738, -7.782], [-5.819, -2.756, -7.718], [-5.76, -8.157, -7.725], [-5.766, 2.779, -7.58], [-3.826, -6.797, -7.751], [-7.684, 4.108, -7.703], [-7.698, -6.801, -7.704], [-7.718, -1.353, -7.703], [-3.872, -1.427, -7.595], [-3.844, 0.008, -5.738], [-5.778, -4.101, -5.784], [-7.705, -5.44, -5.775], [-5.779, 1.345, -5.738], [-0.005, 0.016, -5.772], [-1.915, -4.074, -5.825], [-3.835, -5.455, -5.794], [-5.78, -9.521, -5.789], [-7.715, 0.001, -5.767], [-9.634, -4.077, -5.819], [-5.781, -8.175, -3.854], [-3.854, -1.362, -3.854], [-5.781, -2.725, -3.854], [-7.708, -6.812, -3.854], [-9.634, -2.725, -3.854], [-7.708, 4.088, -3.854], [-1.927, -2.725, -3.854], [-3.854, -6.812, -3.854], [-5.781, 2.725, -3.854], [-7.708, -1.362, -3.854], [-3.854, -5.45, -1.927], [-5.781, -9.538, -1.927], [-3.854, 0.0, -1.927], [-5.781, -4.088, -1.927], [-7.708, 0.0, -1.927], [-9.634, -4.088, -1.927], [-3.854, -10.9, -1.927], [-1.927, -4.088, -1.927], [-7.708, -5.45, -1.927], [-5.781, 1.362, -1.927], [-1.927, -2.725, 0.0], [-3.854, -6.812, 0.0], [-5.781, -8.175, 0.0], [-3.854, -1.362, 0.0], [-5.781, 2.725, 0.0], [-7.708, -1.362, 0.0], [-9.634, -2.725, 0.0], [-7.708, 4.088, 0.0], [-5.781, -2.725, 0.0], [-7.708, -6.812, 0.0], [-3.854, -10.9, 1.927], [-1.927, -4.088, 1.927], [-3.854, -5.45, 1.927], [-5.781, -9.538, 1.927], [-7.708, -5.45, 1.927], [-5.781, 1.362, 1.927], [-7.708, 0.0, 1.927], [-9.634, -4.088, 1.927], [-3.854, 0.0, 1.927], [-5.781, -4.088, 1.927], [-9.634, -2.725, 3.854], [-7.708, 4.088, 3.854], [-1.927, -2.725, 3.854], [-3.854, -6.812, 3.854], [-5.781, -2.725, 3.854], [-7.708, -6.812, 3.854], [-5.781, 2.725, 3.854], [-7.708, -1.362, 3.854], [-5.781, -8.175, 3.854], [-3.854, -1.362, 3.854], [-7.705, 0.008, 5.743], [-9.636, -4.093, 5.785], [-3.86, -10.887, 5.76], [-1.936, -4.106, 5.745], [-3.859, -0.006, 5.785], [-5.777, -4.086, 5.819], [-7.702, -5.454, 5.803], [-5.776, 1.363, 5.768], [-3.867, -5.465, 5.785], [-5.794, -9.536, 5.806], [-7.707, -1.397, 7.619], [-7.714, 4.08, 7.665], [-3.875, -6.835, 7.715], [-3.867, -1.369, 7.728], [-7.699, -6.78, 7.777], [-1.948, -2.713, 7.623], [-5.757, 2.748, 7.663], [-9.644, -2.745, 7.722], [-5.802, -8.182, 7.751], [-5.786, -2.758, 7.788], [-7.759, 0.031, 9.442], [-7.705, 5.471, 9.556], [-1.987, -4.13, 9.481], [-3.925, -5.48, 9.633], [-3.795, -0.006, 9.656], [-5.762, 1.293, 9.557], [-9.632, -4.108, 9.666], [-7.694, -5.503, 9.809], [-1.915, 1.375, 9.727], [-5.797, -4.054, 9.815], [-5.623, 2.932, 11.148], [-7.782, -1.344, 11.285], [-1.99, -2.747, 11.318], [-7.688, 3.958, 11.384], [-3.93, -6.796, 11.596], [-9.69, -2.706, 11.57], [-3.771, -1.284, 11.656], [-5.851, -8.18, 11.7], [-5.82, -2.547, 11.743], [-7.719, -6.752, 11.874], [-8.041, -0.135, 13.197], [-4.226, -5.088, 13.233], [-7.512, 5.268, 13.271], [-2.034, -3.984, 13.291], [-9.899, -3.872, 13.628], [-2.841, -0.931, 13.908], [-5.582, 0.145, 14.077], [-5.614, -9.102, 14.059], [-6.486, -2.805, 14.101], [-7.469, -5.542, 15.416], [-7.508, 3.595, 15.521], [-4.675, 2.871, 15.432], [-4.521, -6.427, 15.513], [-3.667, -8.321, 15.428], [-1.788, -2.844, 15.563], [-3.749, -3.5, 15.608], [-7.36, -0.948, 15.533], [-5.544, -4.548, 15.572], [-0.925, -0.034, 15.555], [-4.798, -1.712, 15.559], [-6.463, -7.309, 15.594], [-9.526, -6.2, 15.592], [-8.352, -3.692, 15.604], [-3.722, 1.052, 15.606], [-8.396, 0.866, 15.713], [-6.48, 1.776, 15.679], [-2.668, -5.366, 15.736], [-9.45, -1.783, 15.712], [-4.676, 2.764, 17.555], [-7.478, -5.395, 17.553], [-3.587, -3.664, 17.648], [-5.632, -8.961, 17.555], [-7.429, 3.657, 17.626], [-4.698, -6.341, 17.624], [-10.332, -4.659, 17.56], [-3.647, -8.216, 17.595], [-5.682, 0.13, 17.595], [-8.575, 1.028, 17.715], [-3.655, 0.858, 17.628], [-6.481, -2.781, 17.628], [-8.491, -3.547, 17.65], [-4.607, -1.75, 17.639], [-2.616, -1.016, 17.66], [-7.546, -0.885, 17.677], [-0.757, 0.06, 17.672], [-9.522, -1.658, 17.827], [-9.471, -6.409, 19.68], [-1.771, -2.736, 19.716], [-5.612, -4.622, 19.676], [-7.601, -5.386, 19.72], [-7.618, 3.746, 19.772], [-3.772, -3.538, 19.789], [-2.68, -5.358, 19.745], [-6.516, -7.182, 19.725], [-6.527, 1.957, 19.723], [-3.493, -8.258, 19.746], [-3.524, 0.799, 19.745], [-7.418, -1.023, 19.776], [-4.537, 2.683, 19.729], [-8.387, 0.891, 19.829], [-4.536, -6.421, 19.769], [-8.585, -3.493, 19.767], [-0.95, 0.141, 19.758], [-4.757, -1.661, 19.763], [-5.592, -0.055, 21.877], [-9.437, -1.882, 21.829], [-5.619, -9.123, 21.862], [-3.76, 1.027, 21.844], [-7.601, -0.787, 21.874], [-3.735, -8.081, 21.86], [-10.388, -4.442, 21.863], [-2.705, -0.795, 21.852], [-6.554, -2.619, 21.865], [-7.354, 3.559, 21.855], [-3.509, -3.741, 21.871], [-7.353, -5.557, 21.842], [-4.558, -1.887, 21.865], [-8.393, -3.713, 21.87], [-0.711, -0.039, 21.873], [-4.776, 2.882, 21.844], [-8.631, 1.084, 21.88], [-4.785, -6.23, 21.856], [-5.62, -4.612, 23.985], [-9.477, -6.388, 24.007], [-1.765, -2.762, 24.028], [-3.764, -3.546, 23.96], [-7.607, -5.365, 23.951], [-7.616, 3.734, 23.939], [-6.53, 1.936, 23.985], [-2.674, -5.354, 24.043], [-6.519, -7.182, 23.997], [-7.372, -0.999, 23.961], [-3.526, -8.277, 23.96], [-3.542, 0.8, 23.95], [-4.532, -6.411, 23.951], [-4.544, 2.69, 23.95], [-8.393, 0.87, 23.961], [-4.757, -1.67, 23.962], [-8.61, -3.484, 23.96], [-0.897, 0.147, 23.967]]}, "structure_relaxed_in_r2scan": {"lattice_angstrom": [[-7.707, 5.45, 0.0], [-3.854, -10.9, 0.0], [-3.954, -0.498, 43.579]], "species": ["Mo", "Mo", "Mo", "N", "N", "Mo", "N", "Mo", "Mo", "N", "N", "Mo", "Mo", "N", "Mo", "Mo", "Mo", "Mo", "Mo", "Mo", "Mo", "Mo", "Mo", "Mo", "Mo", "Mo", "Mo", "Mo", "Mo", "Mo", "N", "N", "N", "N", "N", "N", "P", "P", "P", "P", "Ga", "Ga", "Ga", "P", "Ga", "Ga", "P", "P", "P", "Ga", "P", "Ga", "Ga", "P", "P", "P", "P", "Ga", "Ga", "Ga", "P", "P", "Ga", "Ga", "Ga", "Ga", "Ga", "Ga", "Ga", "P", "P", "P", "P", "P", "Ga", "P", "Ga", "P", "Ga", "P", "Ga", "P", "Ga", "P", "Ga", "P", "Ga", "P", "Ga", "P", "Ga", "P", "Ga", "P", "Ga", "P", "Ga", "P", "Ga", "P", "Ga", "P", "Ga", "P", "Ga", "P", "Ga", "P", "Ga", "P", "Ga", "P", "Ga", "P", "Ga", "P", "Ga", "P", "Ga", "P", "Ga", "P", "Ga", "P", "Ga", "P", "Ga", "P", "Ga", "P", "Ga", "P", "Ga", "P", "Ga", "P", "Ga", "P", "Ga", "P", "Ga", "P", "Ga", "P", "P", "P", "P", "P", "P", "Ga", "Ga", "Ga", "Ga", "Ga", "Ga", "Ga", "P", "Ga", "Ga", "P", "P", "Ga", "P", "P", "Ga", "P", "Ga", "P", "P", "Ga", "P", "Ga", "Ga", "P", "Ga", "Ga", "Ga", "P", "P", "Ga", "P", "P", "P", "N", "N", "N", "N", "Mo", "Mo", "N", "Mo", "Mo", "Mo", "Mo", "Mo", "Mo", "Mo", "Mo", "N", "Mo", "Mo", "N", "Mo", "Mo", "Mo", "Mo", "Mo", "Mo", "Mo", "N", "Mo", "Mo", "N", "Mo", "N", "N", "Mo", "N", "N", "Mo", "Mo", "Mo", "Mo", "N", "N", "N", "Mo", "Mo", "Mo", "Mo", "Mo", "Mo", "N", "N", "N", "Mo", "Mo", "Mo", "Mo", "Mo", "Mo", "N", "N", "N", "Mo", "Mo", "Mo", "Mo", "Mo", "Mo", "N", "N", "N", "Mo", "Mo", "Mo", "Mo", "Mo", "Mo", "N", "N", "N", "Mo", "Mo", "Mo", "Mo", "Mo", "Mo", "N", "N", "N", "Mo", "Mo", "Mo"], "cartesian_positions_angstrom": [[-6.379, -3.957, -17.526], [-1.718, 0.644, -17.495], [-2.549, -2.004, -17.486], [-3.678, -0.196, -17.485], [-3.526, -9.434, -17.482], [-9.471, -2.818, -17.467], [-0.553, -1.163, -17.486], [-10.167, -5.873, -17.402], [-5.634, -0.946, -17.433], [-4.578, -2.809, -17.459], [-7.409, -2.124, -17.439], [-7.443, -6.528, -17.52], [-8.318, -0.225, -17.527], [-8.415, -4.658, -17.421], [-3.59, -4.704, -17.516], [-4.524, -7.532, -17.5], [-4.663, 1.687, -17.47], [-7.294, 2.357, -17.474], [-1.676, -3.835, -15.578], [-5.554, 3.518, -15.473], [-4.36, -3.06, -15.484], [-3.766, -9.259, -15.449], [-6.422, -8.456, -15.571], [-2.572, -6.745, -15.501], [-5.541, -5.544, -15.448], [-7.595, -2.05, -15.446], [-0.758, -1.098, -15.426], [-6.449, 0.61, -15.437], [-8.276, -4.773, -15.392], [-3.419, -0.205, -15.334], [-4.553, 1.638, -15.407], [-7.427, 2.509, -15.444], [-7.398, -6.627, -15.39], [-4.58, -7.373, -15.413], [-3.499, -4.91, -15.403], [-8.446, -0.2, -15.368], [-2.511, -2.216, -14.017], [-9.556, -3.17, -14.0], [-6.216, -3.542, -13.963], [-1.774, 1.04, -13.782], [-10.419, -5.672, -13.709], [-4.625, -0.282, -13.148], [-5.914, -6.077, -12.983], [-6.759, 0.684, -12.859], [-9.621, -2.429, -11.771], [-1.917, -2.35, -11.678], [-7.535, 4.282, -11.63], [-7.631, -7.101, -11.639], [-4.065, -6.871, -11.601], [-5.922, -2.804, -11.593], [-7.565, -1.062, -11.626], [-5.745, -8.616, -11.551], [-5.928, 2.572, -11.512], [-4.017, -1.416, -11.245], [-1.942, -4.017, -9.834], [-9.55, -3.995, -9.808], [-5.861, -4.158, -9.667], [-7.738, -5.59, -9.73], [-3.889, -5.456, -9.71], [-7.583, 5.471, -9.612], [-1.911, 1.198, -9.518], [-5.791, 1.423, -9.475], [-7.712, 0.084, -9.575], [-3.943, 0.004, -9.425], [-1.918, -2.731, -7.799], [-9.616, -2.737, -7.779], [-5.824, -2.754, -7.726], [-5.77, -8.158, -7.727], [-5.775, 2.765, -7.591], [-3.834, -6.796, -7.748], [-7.686, 4.1, -7.691], [-7.71, -6.803, -7.698], [-7.72, -1.347, -7.71], [-3.878, -1.426, -7.609], [-3.845, 0.001, -5.748], [-5.781, -4.098, -5.784], [-7.707, -5.441, -5.778], [-5.78, 1.339, -5.736], [-0.009, 0.015, -5.775], [-1.919, -4.072, -5.822], [-3.838, -5.454, -5.797], [-5.784, -9.518, -5.784], [-7.719, -0.001, -5.775], [-9.635, -4.078, -5.81], [-5.781, -8.175, -3.854], [-3.854, -1.362, -3.854], [-5.781, -2.725, -3.854], [-7.708, -6.812, -3.854], [-9.634, -2.725, -3.854], [-7.708, 4.088, -3.854], [-1.927, -2.725, -3.854], [-3.854, -6.812, -3.854], [-5.781, 2.725, -3.854], [-7.708, -1.362, -3.854], [-3.854, -5.45, -1.927], [-5.781, -9.538, -1.927], [-3.854, 0.0, -1.927], [-5.781, -4.088, -1.927], [-7.708, 0.0, -1.927], [-9.634, -4.088, -1.927], [-3.854, -10.9, -1.927], [-1.927, -4.088, -1.927], [-7.708, -5.45, -1.927], [-5.781, 1.362, -1.927], [-1.927, -2.725, 0.0], [-3.854, -6.812, 0.0], [-5.781, -8.175, 0.0], [-3.854, -1.362, 0.0], [-5.781, 2.725, 0.0], [-7.708, -1.362, 0.0], [-9.634, -2.725, 0.0], [-7.708, 4.088, 0.0], [-5.781, -2.725, 0.0], [-7.708, -6.812, 0.0], [-3.854, -10.9, 1.927], [-1.927, -4.088, 1.927], [-3.854, -5.45, 1.927], [-5.781, -9.538, 1.927], [-7.708, -5.45, 1.927], [-5.781, 1.362, 1.927], [-7.708, 0.0, 1.927], [-9.634, -4.088, 1.927], [-3.854, 0.0, 1.927], [-5.781, -4.088, 1.927], [-9.634, -2.725, 3.854], [-7.708, 4.088, 3.854], [-1.927, -2.725, 3.854], [-3.854, -6.812, 3.854], [-5.781, -2.725, 3.854], [-7.708, -6.812, 3.854], [-5.781, 2.725, 3.854], [-7.708, -1.362, 3.854], [-5.781, -8.175, 3.854], [-3.854, -1.362, 3.854], [-7.701, 0.008, 5.748], [-9.632, -4.088, 5.789], [-3.856, -10.887, 5.766], [-1.932, -4.103, 5.749], [-3.859, -0.0, 5.783], [-5.773, -4.08, 5.817], [-7.697, -5.449, 5.801], [-5.776, 1.371, 5.775], [-3.863, -5.462, 5.788], [-5.79, -9.532, 5.803], [-7.703, -1.383, 7.629], [-7.712, 4.083, 7.671], [-3.862, -6.826, 7.719], [-3.863, -1.353, 7.724], [-7.688, -6.768, 7.772], [-1.948, -2.704, 7.629], [-5.75, 2.761, 7.678], [-9.633, -2.741, 7.732], [-5.79, -8.175, 7.749], [-5.782, -2.746, 7.789], [-7.748, 0.053, 9.456], [-7.7, 5.47, 9.567], [-1.984, -4.118, 9.487], [-3.919, -5.474, 9.648], [-3.792, 0.007, 9.66], [-5.755, 1.319, 9.568], [-9.624, -4.108, 9.675], [-7.682, -5.495, 9.816], [-1.901, 1.387, 9.716], [-5.787, -4.04, 9.813], [-5.618, 2.934, 11.202], [-7.772, -1.34, 11.282], [-1.989, -2.744, 11.337], [-7.684, 3.978, 11.412], [-3.914, -6.776, 11.616], [-9.683, -2.704, 11.589], [-3.744, -1.252, 11.656], [-5.822, -8.177, 11.712], [-5.799, -2.527, 11.752], [-7.689, -6.734, 11.876], [-7.99, -0.099, 13.17], [-4.295, -5.052, 13.226], [-7.576, 5.333, 13.274], [-2.004, -3.974, 13.34], [-9.894, -3.848, 13.677], [-2.872, -0.741, 13.872], [-5.606, 0.301, 14.059], [-5.64, -9.035, 14.077], [-6.448, -2.708, 14.101], [-7.413, -5.452, 15.443], [-7.443, 3.705, 15.562], [-4.635, 3.018, 15.488], [-4.516, -6.281, 15.509], [-3.662, -8.206, 15.447], [-1.801, -2.712, 15.542], [-3.74, -3.391, 15.626], [-7.376, -0.835, 15.55], [-5.525, -4.424, 15.567], [-0.886, 0.026, 15.592], [-4.795, -1.587, 15.573], [-6.467, -7.244, 15.632], [-9.478, -6.062, 15.593], [-8.307, -3.59, 15.612], [-3.749, 1.164, 15.655], [-8.355, 1.034, 15.73], [-6.438, 1.881, 15.738], [-2.649, -5.273, 15.719], [-9.42, -1.675, 15.719], [-4.622, 2.896, 17.587], [-7.514, -5.335, 17.577], [-3.505, -3.605, 17.649], [-5.6, -8.865, 17.578], [-7.456, 3.759, 17.662], [-4.546, -6.325, 17.662], [-10.286, -4.579, 17.58], [-3.57, -8.188, 17.581], [-5.632, 0.065, 17.628], [-8.618, 1.242, 17.699], [-3.602, 0.953, 17.647], [-6.508, -2.51, 17.681], [-8.481, -3.46, 17.664], [-4.519, -1.74, 17.664], [-2.567, -0.938, 17.711], [-7.578, -0.651, 17.738], [-0.732, 0.168, 17.728], [-9.499, -1.548, 17.814], [-9.458, -6.28, 19.674], [-1.771, -2.514, 19.785], [-5.659, -4.334, 19.79], [-7.573, -5.278, 19.759], [-7.576, 3.933, 19.827], [-3.721, -3.436, 19.78], [-2.664, -5.291, 19.756], [-6.514, -7.115, 19.771], [-6.549, 2.062, 19.809], [-3.56, -7.982, 19.734], [-3.538, 0.951, 19.751], [-7.495, -0.917, 19.787], [-4.572, 2.799, 19.759], [-8.424, 1.046, 19.812], [-4.621, -6.174, 19.766], [-8.566, -3.364, 19.782], [-0.968, 0.298, 19.78], [-4.706, -1.549, 19.783], [-5.619, 0.158, 21.922], [-9.445, -1.735, 21.83], [-5.622, -8.926, 21.92], [-3.683, 1.045, 21.859], [-7.59, -0.699, 21.897], [-3.712, -7.926, 21.878], [-10.404, -4.317, 21.95], [-2.641, -0.779, 21.82], [-6.533, -2.571, 21.871], [-7.37, 3.669, 21.881], [-3.573, -3.582, 21.874], [-7.326, -5.42, 21.859], [-4.569, -1.699, 21.894], [-8.426, -3.596, 21.872], [-0.709, 0.108, 21.895], [-4.698, 2.898, 21.896], [-8.54, 1.234, 21.884], [-4.785, -6.105, 21.88], [-5.688, -4.233, 23.951], [-9.559, -6.016, 24.0], [-1.755, -2.632, 24.002], [-3.736, -3.366, 23.961], [-7.527, -5.333, 23.938], [-7.474, 3.732, 23.958], [-6.463, 1.824, 23.944], [-2.68, -5.201, 24.037], [-6.492, -7.223, 23.982], [-7.386, -0.876, 23.978], [-3.649, -8.062, 23.994], [-3.734, 1.125, 23.961], [-4.65, -6.131, 23.953], [-4.688, 3.022, 23.978], [-8.412, 0.979, 23.968], [-4.79, -1.532, 23.979], [-8.513, -3.439, 23.974], [-0.743, 0.211, 24.0]]}}], "notes_on_the_results": {"notes": ["the search could add or remove atoms at the chemical potentials given, as if from a reservoir, and the interface energy includes what that gained; had the two crystals been their only source, with pure elements left over, the same cells would give 1.54 J/m², or less if those elements reacted in turn", "the learned potential has this contact's own cell up to 4% from r²SCAN's, so its choice of cells, and the strain energy that the interface energy rests on, are less sure"]}, "run_times": ["structure search with the learned potential PET-MAD, 2 runs (274 to 283 atoms): 932 to 1,322 s each on 16 vCPUs (AMD EPYC, Intel Xeon).", "r²SCAN relaxation in our DFT code, 2 runs (274 to 283 atoms): 745 to 1,745 s each on 60 vCPUs (AMD EPYC, Intel Xeon).", "r²SCAN single point in our DFT code (283 atoms): 560 s on 60 vCPUs (AMD EPYC).", "r²SCAN single point in our DFT code (274 atoms): 216 s on 60 vCPUs (AMD EPYC)."]}